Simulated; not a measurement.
{"formula": "Mg2Sn2As3P", "space_group": "C2", "property": "Bader charges", "method": {"name": "r²SCAN+rVV10, with Bader's analysis of the density", "program": "our DFT code", "known_error": "In our tests on over 100 crystals, our DFT code's and VASP's mean charges of an element differed by 0.01 e in the median, and by about 0.3 e at most, in perchlorates, where our DFT code's match a calculation with all the electrons."}, "notes": ["A Bader charge is not an oxidation state: in a salt it's usually smaller, and in an alloy it also counts how the atoms share the space.", "Our own script averages the atoms' charges, and gives any maximum of the density on a bond between two like atoms of a non-metal or metalloid to those atoms.", "The values leave out spin–orbit coupling.", "The remaining notes are on the crystal's structure and ground state.", "The gap in r²SCAN+rVV10 is typically 20 to 30% too narrow, by our tests."], "values": {"mean_charges_e": {"Mg": 1.6, "Sn": 0.9, "As": -1.22, "P": -1.35}, "mean_basin_volumes_Å3": {"Mg": 7.1, "Sn": 24.2, "As": 38.2, "P": 36.2}}, "structure": {"cell": {"a": 13.185, "b": 6.045, "c": 6.005, "beta": 116.86}, "sites": [["Mg", "4c", 0.121, 0, 0.863], ["Sn", "4c", 0.1242, 0.5104, 0.3778], ["As", "2a", 0, 0.2578, 0], ["As", "4c", 0.2502, 0.2578, 0.7532], ["P", "2b", 0, 0.7495, 0.5]], "relaxed_in": "r²SCAN+rVV10", "starting_structure": "a calculated one from the Open Quantum Materials Database"}, "ground_state": {"method": "r²SCAN+rVV10", "program": "our DFT code", "energy_above_hull_meV_per_atom": 2, "magnetic_order": "none"}, "run_times": {"this_property": ["Our DFT code, r²SCAN+rVV10 single point with Bader charges (8 atoms, 200 k-points): 29 s on 4 vCPUs (AMD EPYC)."]}}